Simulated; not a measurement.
{"formula": "CaNi2Si", "space_group": "R-3m", "property": "plasma frequency and Fermi velocity", "method": {"name": "r²SCAN", "program": "The DFT code and BoltzTraP2 26.3.1", "known_error": "In our tests on 28 metals, its plasma frequencies missed the measured ones by 13% in the median and were mostly too high, most of all in the magnets Fe and FeSn, at 1.7 and 2.6 times the measured."}, "notes": ["BoltzTraP2 interpolated the bands from 396 irreducible k-points. The sums over the Fermi surface are at 300 K, without spin–orbit coupling. The plasma frequency is Drude's, unscreened. All electrons are taken to have one mean free path λ, which isn't calculated. Correlations that make electrons heavier are left out."], "values": {"plasma_frequency_eV": 5.69, "rms_fermi_velocity_1e5_m_per_s": 6.45, "resistivity_times_mean_free_path_1e-16_ohm_m2": 10.2, "lowest_plasma_frequency_eV": 2.28, "highest_plasma_frequency_eV": 6.77, "resistivity_times_mean_free_path_along_best_axis_1e-16_ohm_m2": 7.3, "resistivity_times_mean_free_path_along_worst_axis_1e-16_ohm_m2": 51.8}, "structure": {"cell": {"a": 3.97, "c": 14.789}, "sites": [["Ca", "3a", 0, 0, 0], ["Ni", "6c", 0, 0, 0.1903], ["Si", "3b", 0, 0, 0.5]], "relaxed_in": "r²SCAN", "starting_structure": "a calculated one from the Alexandria database"}, "ground_state": {"method": "r²SCAN", "program": "dft", "energy_above_hull_meV_per_atom": 9, "magnetic_order": "none"}, "notes_on_the_results": {"notes": ["The plasma frequency is 6.77 eV in the ab plane and 2.28 along c, with a root mean square of 5.69. On their own k-mesh, these sums have 0.50 states per eV and atom at the Fermi level.", "The resistivity times λ is 7.30 × 10⁻¹⁶ Ω m² in the ab plane and 51.8 along c, with a harmonic mean of 10.2.", "The remaining notes are on the crystal's structure and ground state.", "The crystal lies 9 meV per atom above another structure of this formula, a measured one (COD 1534602) in space group P6_3/mmc."]}, "run_times": {"this_property": ["r²SCAN single point with band energies, 3 runs (4 atoms, 700 k-points): from 14 s (bands at 396 k-points) to 24 s (bands at 144 k-points) on 4 vCPUs (Intel Xeon), summing to 57 s.", "BoltzTraP2, band interpolation and Boltzmann transport, 2 runs (4 atoms): 7 s (3 bands, 144 irreducible k-points) and 7 s (4 bands, 396 irreducible k-points) on 4 vCPUs (Intel Xeon).", "Together these used 4.7 vCPU-minutes."]}}